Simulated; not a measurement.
{"formula": "CdGeN2", "space_group": "I-42d", "property": "electric field gradients and quadrupole couplings", "method": {"name": "r²SCAN", "program": "dft", "known_error": "In our tests on 74 crystals, 83 quadrupole couplings of various elements lay typically 10% from the measured ones, and within 25% four times in five, though small ones can be far off."}, "notes": ["The gradients are for atoms at rest. Vzz is the tensor's principal value of largest size. A coupling is the size of eQVzz/h, for the isotope's tabulated quadrupole moment Q (Stone, IAEA, INDC(NDS)-0833, 2021).", "The remaining notes are on the crystal's structure and ground state.", "The gap in r²SCAN is typically 20 to 30% too narrow, by our tests."], "caution": "Some of these results are doubtful; see the notes after them.", "values": {"sites": {"Cd": {"Vzz_1e21_V_per_m2": 10.9, "asymmetry": 0.0}, "Ge": {"Vzz_1e21_V_per_m2": -0.89, "asymmetry": 0.0, "isotope": "73Ge", "quadrupole_coupling_size_MHz": 4.24, "highest_NQR_line_MHz": 0.707}, "N": {"Vzz_1e21_V_per_m2": 3.34, "asymmetry": 0.98, "isotope": "14N", "quadrupole_coupling_size_MHz": 1.65, "highest_NQR_line_MHz": 1.65}}}, "structure": {"cell": {"a": 4.92, "c": 8.624}, "sites": [["Cd", "4a", 0, 0, 0], ["Ge", "4b", 0, 0, 0.5], ["N", "8d", 0.3186, 0.25, 0.125]], "relaxed_in": "r²SCAN", "starting_structure": "a calculated one from the Materials Project"}, "ground_state": {"method": "r²SCAN", "program": "dft", "energy_above_hull_meV_per_atom": 10, "magnetic_order": "none"}, "notes_on_the_results": {"notes": ["By Löwdin's projections, N's p orbital along the axis of Vzz holds 1.36 electrons, and the two across it 1.60 each on average. These counts move charge from anions to cations, so they compare only between sites with like neighbours, and to about 0.03 electron. In our tests such counts followed large changes of a gradient, but not always those of about 10%.", "Where the asymmetry is near 1, Vzz's sign and axis say little.", "The remaining notes are on the crystal's structure and ground state.", "The crystal lies 10 meV per atom above another structure of this formula, one from the Materials Project in space group Pna2_1."]}, "run_times": {"this_property": ["r²SCAN single point with electric field gradients (8 atoms, 432 k-points): 5 s on 4 vCPUs (AMD EPYC).", "r²SCAN single point (8 atoms, 432 k-points): 8 s on 4 vCPUs (AMD EPYC).", "Together these used 52 vCPU-seconds."]}}